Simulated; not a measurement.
{"formula": "SrIn2S4", "space_group": "Fddd", "property": "point defect", "of": {"defect": "In vacancy", "site": ["In", "32h", 0.0911, 0, 0.9464]}, "method": {"name": "r²SCAN+rVV10 supercell at one k-point, searched from several starting structures in PBEsol, corrected for its size, and set against HSE06's band edges", "program": "VASP 6.6.1, with our DFT code for the band edges and the permittivity, and pydefect 0.10.1 for the correction", "known_error": "This sort of defect wasn't checked systematically, but donors' levels deeper than 0.1 eV were 0.4 eV from measured ones on average, and anion vacancies' 0.6 eV, and localised holes were up to 0.8 eV too deep; formation energies were 0.5 eV off for Schottky and Frenkel pairs, nearly all in halides, and a like calculation of neutral oxygen vacancies was 0.8 eV off."}, "notes": ["Charges from +3 to −3 were calculated, in a supercell of 56 atoms whose images lie 12.3 Å apart. There, at one mean-value k-point, away from Γ, VASP relaxed 52 defect structures with PBEsol, and then, with r²SCAN+rVV10, the best at each charge that the defect held. A relaxation stops, often at its first step in the second functional, once it is predicted to gain under 4 meV more in the first or 8 meV in the second, and that gain is counted. One that runs out of steps may have up to 50 meV left. The size correction (after Kumagai and Oba) uses a static permittivity of 8.1 to 10.9 by axis. Of two sites it is on the one that is lowest at a charge of −3, by 0.28 eV in PBEsol. Its other charges were started only there, and on another site its levels may differ.", "At a charge of −1 or above, the vacancy's holes can bond the anions around it in many ways. So further starting structures brought those anions together, or moved one towards the empty site. The most promising new structures, if any, were also relaxed in r²SCAN+rVV10, and count where it finds them clearly lower. A still lower one isn't ruled out.", "The remaining notes are on the crystal's structure and ground state.", "The gap in r²SCAN+rVV10 is typically 20 to 30% too narrow, by our tests."], "caution": "Some of these results are doubtful; see the notes after them.", "structure": {"origin_choice": 2, "cell": {"a": 13.066, "b": 20.901, "c": 21.098}, "sites": [["Sr", "8a", 0.125, 0.125, 0.125], ["Sr", "8b", 0.125, 0.125, 0.625], ["Sr", "16f", 0.125, 0.3717, 0.125], ["In", "32h", 0.0911, 0, 0.9464], ["In", "32h", 0.1242, 0.2507, 0.488], ["S", "32h", -0.0011, 0.0895, 0.9997], ["S", "32h", 0.006, 0.0016, 0.1565], ["S", "32h", 0.0014, 0.0888, 0.5], ["S", "32h", 0.0182, -0.0014, 0.6628]], "relaxed_in": "r²SCAN+rVV10", "starting_structure": "a measured one from the Crystallography Open Database"}, "values": {"host_band_gap_eV": 3.22, "stable_charges": [3, 2, 1, -1, -2, -3], "further_charges_may_be_stable": true, "transition_levels": [{"charges": "+3/+2", "above_valence_band_eV": 0.47, "below_conduction_band_eV": 2.75}, {"charges": "+2/+1", "above_valence_band_eV": 0.58, "below_conduction_band_eV": 2.64}, {"charges": "+1/-1", "above_valence_band_eV": 1.51, "below_conduction_band_eV": 1.7}, {"charges": "-1/-2", "above_valence_band_eV": 2.04, "below_conduction_band_eV": 1.17}, {"charges": "-2/-3", "above_valence_band_eV": 2.12, "below_conduction_band_eV": 1.1, "kind": "hole localised at the defect"}], "formation_energy_with_fermi_level_at_valence_band_top_eV": {"+3": -0.27, "+2": 0.2, "+1": 0.78, "-1": 3.81, "-2": 5.86, "-3": 7.97}, "formation_energy_with_fermi_level_in_mid_gap_eV": 2.2, "growth_for_these_energies": {"favours_the_defect": "most", "chemical_potentials_from_elements_at_0_K_eV": {"In": -2.05}, "in_equilibrium_with": ["elemental S", "solid SrS from the Materials Project"]}, "opposite_growth": {"chemical_potentials_from_elements_at_0_K_eV": {"In": -0.14}, "in_equilibrium_with": ["solid SrS from the Materials Project", "solid InS from the Materials Project"], "adds_to_formation_energy_eV": 1.91}, "unpaired_electrons": {"+3": 0, "+2": 1, "+1": 0, "-1": 0, "-2": 1, "-3": 0}, "capture_of_a_carrier": {"charge_before": -2, "captures": "electron", "zero_phonon_line_eV": 1.1, "relaxation_energy_eV": 0.51, "mean_phonon_energy_meV": 22, "huang_rhys_factor": 23.4, "classical_barrier_to_nonradiative_capture_eV": 0.17, "emission_peak_if_radiative_eV": 0.59, "emission_width_at_300_K_eV": 0.39}}, "ground_state": {"method": "r²SCAN+rVV10", "program": "our DFT code", "energy_above_hull_meV_per_atom": 0, "magnetic_order": "none"}, "notes_on_the_results": {"notes": ["Aligned by the mean electrostatic potential, HSE06's valence-band top lies 0.39 eV below r²SCAN+rVV10's, and its conduction-band bottom 0.17 eV above r²SCAN+rVV10's, whose gap is 2.66 eV with the supercell's settings. Unless it is said below, a deep level stays put while those edges move, so its depth changes by that edge's shift.", "The level (+1/−1) is where those two charges cross, but the charge 0 may be stable between them, since its hole might trap itself in so polar a crystal, and no distortion that would trap it was calculated. The charge of +1 may not be stable at all, since the state at a charge of 0 may lie lower. At the level (−2/−3) the hole is localised on a single S (one with 1 In and 2 Sr neighbours). Its energy is taken from the orbital that it empties, in the distorted cell with that orbital filled, since r²SCAN would spread it out, and moves with the valence-band top from r²SCAN to HSE06.", "At a charge of −3, its 4 nearest S (at first 2.42 to 2.51 Å away) move by up to 0.5 Å outwards and 0.1 Å inwards. At a charge of −1, one S atom nearby moves 1.3 Å towards the site, and then has 1 S at 2.07 Å. At a charge of +1, one S atom nearby moves 2.3 Å, into the empty site, and then has 2 S at 2.03 to 2.10 Å. At a charge of +2, with one unpaired electron and 87% of the atoms' spin on two S, one S atom nearby moves 2.5 Å, into the empty site, and then has 2 S at 2.02 to 2.08 Å. At a charge of +3, one S atom nearby moves 2.7 Å, into the empty site, and then has 3 S at 2.04 to 2.11 Å. At a charge of −2 the defect has the localised hole. 76% of its orbital is on one S. The S's bond to In, of 2.40 Å, lengthens by 0.08 Å, and its 2 bonds to Sr, of 3.03 Å, lengthen by between 0.15 and 0.23 Å.", "At a charge of −2 the defect can capture an electron from the conduction-band bottom, which frees 1.10 eV. The atoms then move, by 3.7 amu^½ Å in mass-weighted distance, and give 0.51 eV to phonons, so the emission peaks at 0.59 eV. Of that relaxation, 0.19 eV is the correction for the cell's size, mostly for the ions' polarisation beyond it. The motion and its forces are only those within the cell. By the forces that set off that motion, the phonons' mean energy is 22 meV, and so the Huang–Rhys factor is 23. That makes the band 0.25 eV wide at half its height in the cold, and 0.39 eV at 300 K. The two states' parabolas cross 0.17 eV up, which is the classical barrier to capture without light. Any error in HSE06's gap passes into these energies. Stiff modes rule the phonons' mean energy, so the Huang–Rhys factor is a lower bound. In our tests in GaN, this method's emission peaks were 0.15 to 0.9 eV too low.", "These further numbers aren't settled. A state at a charge of 0 isn't counted, since this method can't put a further, loosely held hole on the same footing as the trapped first one. If it is counted, then by r²SCAN+rVV10's own states, at +3, +2, +1, 0, −1, −2 and −3, without the trapped one, the metastable (0/−1) lies 0.91 eV above the valence-band top.", "With the Fermi level at the valence-band top, S on In's site and a distant vacancy of S together cost 0.5 eV less, so there this vacancy may turn into such a pair.", "With the Fermi level less than 0.09 eV above the valence-band top, or less than 0.56 eV below the conduction-band bottom, its energy is below zero, so it would form until it had pushed the Fermi level back.", "The size correction reaches 2.2 eV, so the energy at a charge of −3 is less sure. The charges +2 and −2 are stable by 0.05 eV at most, which is within this method's error, so they may not all be stable. At a charge of +3 it has in effect become S on In's site beside a vacancy of S. No barrier to that change was calculated, so a plain vacancy may persist, with other levels. Only the nearest neighbours are listed, so longer bonds may be left out. HSE06 often makes so wide a gap too narrow, by a few tenths of an eV or, in the widest, by over 2 eV, so levels may lie further from one edge or both than is given, and one just inside the true gap may be missed. The edges' error also passes into the formation energies of charged states, and of those with a shallow or localised carrier."]}, "run_times": {"this_property": ["Our DFT code, r²SCAN single point, 2 runs (56 atoms): 15 s (2×2×2 k-mesh) and 24 s (3×3×3 k-mesh) on 16 vCPUs (AMD EPYC).", "Our DFT code, r²SCAN single point with band energies, 2 runs (56 atoms, 2×2×2 k-mesh): 33 s (bands at 11 k-points) and 68 s (bands at 36 k-points) on 16 vCPUs (AMD EPYC).", "Our DFT code, HSE06 single point with band energies (56 atoms, 4 k-points, bands at 2 k-points): 4.2 min on 32 vCPUs (AMD EPYC).", "Our DFT code, r²SCAN single point with band energies (56 atoms, 3×3×3 k-mesh, bands at 4 k-points): 26 s on 16 vCPUs (AMD EPYC).", "Our DFT code, r²SCAN DFPT Γ-point phonons, permittivity and Born charges with their ground state (56 atoms, 16 k-points, further k-points of its own for the field's response): 10 min on 16 vCPUs (AMD EPYC).", "pydefect, finite-size charge corrections, 67 runs: 2 to 4 s each on 4 vCPUs, summing to 2.9 min.", "Its runs, timed or not, include those on the perfect crystal, and any on an element, but not those behind its hull of competing phases."]}}